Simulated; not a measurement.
{"formula": "Sc3Ni2Al4", "space_group": "P-6", "property": "plasma frequency and Fermi velocity", "method": {"name": "r²SCAN", "program": "The DFT code and BoltzTraP2 26.3.1", "known_error": "In our tests on 28 metals, its plasma frequencies missed the measured ones by 13% in the median and were mostly too high, most of all in the magnets Fe and FeSn, at 1.7 and 2.6 times the measured."}, "notes": ["BoltzTraP2 interpolated the bands from 180 irreducible k-points. The sums over the Fermi surface are at 300 K, without spin–orbit coupling. The plasma frequency is Drude's, unscreened. All electrons are taken to have one mean free path λ, which isn't calculated. Correlations that make electrons heavier are left out."], "caution": "Some of these results are doubtful; see the notes after them.", "values": {"plasma_frequency_eV": 3.16, "rms_fermi_velocity_1e5_m_per_s": 4.55, "resistivity_times_mean_free_path_1e-16_ohm_m2": 23.7, "lowest_plasma_frequency_eV": 1.4, "highest_plasma_frequency_eV": 5.09, "resistivity_times_mean_free_path_along_best_axis_1e-16_ohm_m2": 9.57, "resistivity_times_mean_free_path_along_worst_axis_1e-16_ohm_m2": 90.2}, "structure": {"cell": {"a": 7.101, "c": 3.412}, "sites": [["Sc", "3j", 0.0274, 0.4161, 0], ["Ni", "1a", 0, 0, 0], ["Ni", "1d", "1/3", "2/3", 0.5], ["Al", "1f", "2/3", "1/3", 0.5], ["Al", "3k", 0.2482, 0.2454, 0.5]], "relaxed_in": "r²SCAN", "starting_structure": "a calculated one, made by putting other elements into a structure from the Materials Project or the Crystallography Open Database and relaxing it with the learned potential PET-OMat"}, "ground_state": {"method": "r²SCAN", "program": "dft", "energy_above_hull_meV_per_atom": 12, "magnetic_order": "none"}, "notes_on_the_results": {"notes": ["The plasma frequency is 1.40 eV in the ab plane and 5.09 along c, with a root mean square of 3.16. On their own k-mesh, these sums have 0.30 states per eV and atom at the Fermi level.", "The resistivity times λ is 90.2 × 10⁻¹⁶ Ω m² in the ab plane and 9.57 along c, with a harmonic mean of 23.7.", "Its free electrons move almost only along one direction. Such a metal often opens a gap by a Peierls distortion, which needs a larger cell or less symmetry than the relaxation allows."]}, "run_times": {"this_property": ["r²SCAN single point with band energies (9 atoms, 432 k-points, bands at 72 k-points): 21 s on 4 vCPUs (AMD EPYC).", "r²SCAN single point with band energies, 2 runs (9 atoms, 432 k-points): 10 s (bands at 180 k-points) and 12 s (bands at 320 k-points) on 16 vCPUs (AMD EPYC).", "BoltzTraP2, band interpolation and Boltzmann transport, 2 runs (9 atoms, 6 bands): 3 s (72 irreducible k-points) and 4 s (180 irreducible k-points) on 4 vCPUs (Intel Xeon).", "Together these used 7.7 vCPU-minutes."]}}